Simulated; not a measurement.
{"formula": "Cs2Pb(CO3)2", "space_group": "R-3m", "property": "relaxed structure and formation energy", "method": {"name": "r²SCAN", "program": "dft", "known_error": "On oxides and halides in our tests, it missed measured formation enthalpies by 0.07 eV per atom and volumes by 1% on average. Its competing phases and elements may have used any of our builds. Put on one zero, their energies agreed within 0.13 meV per atom in nine of ten, but about one magnetic run in fifty ended in another state."}, "notes": ["The values with spin–orbit coupling rest on a further run, with no atom moved. All the others leave it out. In our tests on four compounds of Pb, formation energies lay 0.12 eV per atom below measured enthalpies on average without the coupling, and 0.03 below with it.", "The hull is built from a list of measured and predicted phases of these elements, in the same method. Most of those were relaxed by a learned potential and then loosely by DFT, which in a few left the potential's cell as it was.", "Without spin–orbit coupling, which lowers free atoms of Tl, Pb, Bi and Po, the cohesive energy is too high.", "The formation energy is relative to bcc Cs, fcc Pb, graphite and O₂ molecules.", "Our list of phases has no other structure of this formula, so none was compared.", "The gap in r²SCAN is typically 20 to 30% too narrow, by our tests.", "With spin–orbit coupling a gap in r²SCAN is usually too narrow, so it needn't be nearer the real one than the gap without."], "values": {"formation_energy_eV_per_atom": -1.685, "energy_above_hull_meV_per_atom": 31, "cohesive_energy_eV_per_atom": 5.0, "band_gap_eV": 4.06, "gap_is_direct": false, "least_direct_gap_eV": 4.33, "density_g_per_cm3": 5.07, "volume_Å3_per_atom": 17.67, "magnetic_order": "none", "formation_energy_with_spin_orbit_eV_per_atom": -1.652, "band_gap_with_spin_orbit_eV": 3.61, "least_direct_gap_with_spin_orbit_eV": 3.78, "dimensions_of_bonding": 3, "is_polar": false, "nearest_neighbours_Å": {"C–O": 1.29, "Pb–O": 2.54, "Cs–O": 3.07}, "neighbours": {"Cs": "9 O (6 at 3.07 and 3 at 3.43 Å), 4 C (3 at 3.48 and 1 at 3.93 Å) and 3 Cs at 3.80 Å [3 more C at 4.34 Å]", "Pb": "6 O at 2.54 Å [PbO₆ octahedron]", "C": "3 O at 1.29 Å and 4 Cs (3 at 3.48 and 1 at 3.93 Å)", "O": "1 C at 1.29 Å, 1 Pb at 2.54 Å (C–O–Pb 143°) and 3 Cs (2 at 3.07 and 1 at 3.43 Å)"}, "lowest_mixture_of_other_formulas": [{"formula": "Cs2Pb2(CO3)3", "space_group": "I2_13", "share_of_atoms": 0.727, "formation_energy_eV_per_atom": -1.655, "structure_is_by_analogy": true}, {"formula": "Cs2CO3", "space_group": "P2_1/c", "share_of_atoms": 0.273, "formation_energy_eV_per_atom": -1.882, "structure_is_from": "the Materials Project"}], "energy_above_that_mixture_meV_per_atom": 31}, "structure": {"cell": {"a": 5.794, "c": 20.062}, "sites": [["Cs", "6c", 0, 0, 0.2116], ["Pb", "3a", 0, 0, 0], ["C", "6c", 0, 0, 0.4073], ["O", "18h", 0.1288, 0.8712, 0.5919]], "relaxed_in": "r²SCAN", "before_relaxation": {"source": "a calculated one, made by putting other elements into a structure from the Materials Project or the Crystallography Open Database and relaxing it with the learned potential PET-OMat", "space_group": "R-3m", "cell": {"a": 5.789, "c": 21.566}, "sites": [["Cs", "6c", 0, 0, 0.2117], ["Pb", "3a", 0, 0, 0], ["C", "6c", 0, 0, 0.4053], ["O", "18h", 0.1302, 0.8698, 0.5936]]}}, "notes_on_the_results": {"notes": ["DFT reaches this structure both by itself and after a learned potential has taken the relaxation's first steps. No distortion of lower symmetry was looked for, except any that an order of spins or orbitals brings, so the crystal may be unstable against one.", "Through its 6 O, Pb shares corners with 6 C. Through its 3 O, C shares corners with 3 Pb. That count leaves out Cs.", "No moments survive from a start with parallel spins.", "The band gap is indirect, from Γ to the zone-boundary point k = (0.5, 0, 0.5). The least direct gap lies at the zone-boundary point k = (0.5, 0, 0.5). Here k is in the reciprocal axes of the conventional cell."]}, "run_times": {"relaxation_and_ground_state": ["The learned potential PET-MAD, first guess at the structure, which DFT may not use (11 atoms): 14 s on 4 vCPUs (AMD EPYC).", "r²SCAN single point, 4 runs (11 atoms): from 8 s (36 k-points) to 14 s (4×4×4 k-mesh, spin-polarised) on 4 vCPUs (Intel Xeon), summing to 44 s.", "r²SCAN relaxation, 3 runs (11 atoms): from 9 s (36 k-points, 2 steps) to 21 s (4×4×4 k-mesh, 8 steps) on 4 vCPUs (Intel Xeon), summing to 45 s.", "r²SCAN single point with band energies, 3 runs (11 atoms, 4×4×4 k-mesh): from 10 s (bands at 20 k-points) to 14 s (bands at 22 k-points) on 4 vCPUs (Intel Xeon), summing to 35 s.", "r²SCAN+SOC single point with band energies (11 atoms, 36 k-points, bands at 9 k-points): 17 s on 4 vCPUs (Intel Xeon).", "r²SCAN+SOC single point with band energies (11 atoms, 36 k-points, with a search for the band edges over many further k-points): 11 s on 16 vCPUs (Intel Xeon).", "Together these used 13 vCPU-minutes."]}}